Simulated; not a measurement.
{"formula": "Pd3PtAl3Ge", "space_group": "R3", "property": "optical response and colour of a metal", "method": {"name": "r²SCAN", "program": "dft", "known_error": "In our tests on 21 metals, its reflectance near 633 nm missed the measured one by 4 percentage points in the median, but by 19 to 28 in copper, TiN and AuAl₂, and in an earlier test by 38 in VN."}, "notes": ["The spectrum is that of independent particles, without local fields or spin–orbit coupling. The free electrons' damping isn't calculated, but taken as 0.1 eV. The transitions between bands are smeared by 0.1 eV, and their lifetimes, which would smooth peaks and dips, are left out.", "A reflectance is a flat surface's at normal incidence, and the colour is that of its mirror reflection in daylight. They and ε are means over polarisations. The film is free-standing and has that mean ε, and the sunlight is AM1.5G. The sphere is far smaller than the wavelength, and a value for a range is a mean over photon energy.", "The lowest plasmon is taken as the first energy at which ε₁ rises through zero with an ε₂ under 2, or under 5 if that zero is sharp. The strongest peak of energy loss can lie far higher. Over 8 eV ε₁ often grazes zero, so the plasmon can be many eV wide, and another zero could have counted. Its energy hasn't been tested against measurement."], "values": {"unscreened_plasma_energy_of_free_electrons_eV": 4.37, "least_unscreened_plasma_energy_over_polarisations_eV": 4.27, "polarisation_of_plasmon_and_onset": "none, as they are those of the mean ε", "lowest_plasmon_eV": 18.65, "interband_onset_eV": null, "reflectance_percent": {"450 nm": 49, "550 nm": 55, "633 nm": 57, "650 nm": 56}, "permittivity_at_633_nm": {"ε1": 3.3, "ε2": 27}, "interband_ε2": {"0.5 eV": 12, "0.75 eV": 7.0, "1 eV": 20, "1.25 eV": 26, "1.5 eV": 28, "2 eV": 27, "3 eV": 15, "5 eV": 7.0}, "colour_CIELAB": {"L*": 79, "a*": 1, "b*": 6, "C*": 6}, "sunlight_absorbed_by_an_opaque_piece_percent": 46, "daylight_through_a_10_nm_film_percent": 21, "width_of_hyperbolic_range_eV": 0.0, "absorption_of_a_small_sphere_in_water_um2_per_um3": {"400 to 700 nm": 14, "700 to 1350 nm": 4.2}, "mean_interband_ε2_from_800_to_2500_nm": 18}, "structure": {"cell": {"a": 6.936, "c": 8.406}, "sites": [["Pd", "9b", 0.0337, 0.77, 0], ["Pt", "3a", 0, 0, 0.5327], ["Al", "9b", 0.1087, 0.4005, 0.4328], ["Ge", "3a", 0, 0, 0.2269]], "relaxed_in": "r²SCAN", "starting_structure": "a calculated one, made by putting other elements into a structure from the Materials Project or the Crystallography Open Database and relaxing it with the learned potential PET-OMat"}, "ground_state": {"method": "r²SCAN", "program": "dft", "energy_above_hull_meV_per_atom": 38, "magnetic_order": "none"}, "notes_on_the_results": {"notes": ["The free electrons' plasma energy is 4.37 eV (4.3 across c and 4.5 along c). The mean ε₁ first rises through zero at 0.76 eV, but with an ε₂ of 12 that is too damped to count as a plasmon. The lowest zero that is sharp, or has little loss, is the plasmon at 18.65 eV.", "Up to 8 eV, the mean ε₂ of the transitions between bands has a local peak of 29 at 1.4 eV. It is already over 1 at 0.3 eV, the lowest energy that is looked at, so no onset is given. A clear window, in which it stays under 1 just above the plasmon, is looked for only where the plasmon lies under 5 eV.", "The absorption of a small sphere of it in water has no strong, clear peak between 0.5 and 5 eV, but rises to 59 μm² per μm³ by 5 eV. The sphere's plasmon needs ε₁ near −3.5 and a small ε₂.", "From 2.32 eV to 2.85 eV, ε₁ is negative for one polarisation and positive for another, and that is the widest of several such stretches. But to count as hyperbolic it has to be larger in size than ε₂ in both, and no such range is 0.05 eV wide. Within that stretch it comes nearest at 2.56 eV, where ε is 2.3 + 16i across c and −3.5 + 17i along c."]}, "run_times": {"this_property": ["r²SCAN single point with independent-particle optics (8 atoms, 500 k-points, 106 bands, k·p interpolation between the k-points): 92 s on 4 vCPUs (AMD EPYC)."]}}